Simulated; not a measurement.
{"material": "amorphous Nb₀.₈Sr₀.₂O₁.₆N₀.₄ on GaN", "family": "amorphous insulators on GaN and silicon carbide", "design": {"channel": "GaN", "host": "Nb", "guest": "Sr", "share": 0.2, "nitrogen": 0.2}, "what": "one cell of amorphous Nb₀.₈Sr₀.₂O₁.₆N₀.₄", "formula": "Nb28Sr7N14O56", "method": "Quenched from the melt with the learned potential PET-MAD, which also gave the vibrations, and relaxed with its cell in r²SCAN (our DFT code). The gap with vibrations is from one snapshot, so its difference from the gap at rest is noisy. A gap is at Γ. It passes over one filled level for every 20 anions, and up to as many empty ones that are spread over fewer than ten atoms. The optical permittivity is from r²SCAN in VASP.", "check_against_measurements": {"summary": "Barriers for holes were compared with 18 photoemission values from three groups, mostly of simple oxides on GaN. A change of insulator within one group's values was 0.63 eV off, against 1.03 eV for predicting no change, but among the metal oxides alone it was hardly better than predicting no change. Barriers for electrons failed the same check (1.6 eV off, no better than no change), and oxynitrides, the interface's own dipole and the other properties are unchecked.", "properties": {"barrier for holes": {"bar": "missed, with an error in a change of 0.63 eV, where 0.5 was allowed and predicting no change gives 1.03", "least_change_taken_as_resolved": "0.65 eV"}}, "failed": {"barrier for electrons": "an error in a change of 1.63 eV, against a bar of 0.50 and 1.60 for predicting no change"}}, "known_limit": "Against 12 measured cases on GaN and SiC, ten of this method's conduction edges were within about 0.8 eV, as often high as low. MgO's was about 3 eV too low, and that of an oxide of Al and Ti 1.5 eV too high. So a change in the barrier for electrons between insulators was no better than predicting none.", "caveats": ["By our own rule, a cell is partly crystallised if its cations' strongest Bragg peak is over half a perfect crystal's. Glassy ones have 0.15 to 0.4 of it, and some lie between.", "The hybrid's gaps of these glasses can miss those of real films by about 2 eV either way. Silica's is 9.9 eV against a measured 8.9 (Afanas'ev and Stesmans, 2000), and MgO's barriers on GaN are 2.3 eV for holes and 0.1 for electrons, against a measured 1.2 and 2.8 (Supardan and colleagues, 2019)."], "quench_ps": 13.8, "partly_crystallised": false, "gap_ev": {"r2scan": 2.98, "hse06": 3.805, "dielectric_dependent_pbe0": 4.577, "dielectric_dependent_pbe0_with_vibrations": 4.341}, "cations": {"Nb": {"anions_around": 5.214, "median_bond_angstrom": 1.96}, "Sr": {"anions_around": 5.714, "median_bond_angstrom": 2.527}}, "largest_force_left_ev_angstrom": 0.047, "structure_from_learned_potential": {"lattice_angstrom": [[12.388, 0.0, 0.0], [0.0, 12.388, 0.0], [0.0, 0.0, 12.388]], "sites_fractional": [["O", 0.2705, 0.316, 0.9311], ["O", 0.7811, 0.433, 0.6528], ["O", 0.8768, 0.4179, 0.3505], ["O", 0.578, 0.4218, 0.8707], ["O", 0.9616, 0.5041, 0.5124], ["O", 0.6371, 0.5861, 0.9765], ["Nb", 0.039, 0.1922, 0.6273], ["Nb", 0.1474, 0.2044, 0.3803], ["Nb", 0.3299, 0.1753, 0.9648], ["Nb", 0.4044, 0.0, 0.7446], ["Nb", 0.1951, 0.3508, 0.7996], ["Nb", 0.1472, 0.7767, 0.234], ["Nb", 0.7567, 0.1798, 0.1067], ["N", 0.2533, 0.2692, 0.4623], ["O", 0.1614, 0.2236, 0.7242], ["O", 0.7427, 0.8067, 0.7157], ["Nb", 0.9634, 0.6617, 0.4899], ["N", 0.4059, 0.561, 0.816], ["O", 0.881, 0.6639, 0.6304], ["Nb", 0.8587, 0.3902, 0.5272], ["O", 0.2091, 0.1073, 0.2782], ["O", 0.0389, 0.0072, 0.8694], ["Sr", 0.2515, 0.8286, 0.5776], ["Nb", 0.9757, 0.9519, 0.7264], ["O", 0.1543, 0.4937, 0.411], ["O", 0.7111, 0.4623, 0.4698], ["N", 0.0401, 0.2973, 0.3133], ["O", 0.7896, 0.8406, 0.2251], ["O", 0.0026, 0.8556, 0.2649], ["O", 0.672, 0.686, 0.5413], ["Sr", 0.1701, 0.8858, 0.9805], ["Nb", 0.8937, 0.9471, 0.1947], ["O", 0.8259, 0.2487, 0.4591], ["Nb", 0.2816, 0.972, 0.293], ["O", 0.1994, 0.8924, 0.3905], ["O", 0.6998, 0.4756, 0.1517], ["N", 0.2476, 0.6636, 0.285], ["O", 0.3831, 0.1326, 0.8306], ["Nb", 0.3681, 0.5512, 0.6517], ["O", 0.2322, 0.0794, 0.0001], ["O", 0.3396, 0.6473, 0.5164], ["N", 0.8977, 0.071, 0.2858], ["O", 0.9673, 0.8047, 0.7895], ["Nb", 0.6373, 0.4078, 0.0109], ["O", 0.7914, 0.4459, 0.9737], ["O", 0.4332, 0.1772, 0.0733], ["O", 0.4842, 0.2433, 0.5039], ["Nb", 0.5567, 0.5715, 0.8232], ["N", 0.5296, 0.5353, 0.6539], ["O", 0.6689, 0.9205, 0.5075], ["Nb", 0.8519, 0.7068, 0.7767], ["O", 0.509, 0.3862, 0.1011], ["O", 0.414, 0.2453, 0.289], ["Sr", 0.8853, 0.3873, 0.8162], ["N", 0.244, 0.8812, 0.1745], ["O", 0.7391, 0.5987, 0.3095], ["O", 0.7052, 0.5998, 0.7502], ["N", 0.3353, 0.8808, 0.8117], ["N", 0.8548, 0.7658, 0.4346], ["O", 0.2613, 0.447, 0.7069], ["Nb", 0.3661, 0.7278, 0.8416], ["N", 0.6685, 0.2577, 0.0152], ["O", 0.2966, 0.6865, 0.7052], ["O", 0.896, 0.5876, 0.8683], ["O", 0.1109, 0.7189, 0.1062], ["O", 0.8511, 0.6484, 0.1221], ["Nb", 0.0353, 0.4697, 0.3166], ["Nb", 0.9158, 0.0395, 0.9569], ["Nb", 0.7579, 0.8217, 0.5574], ["Sr", 0.5223, 0.0512, 0.481], ["N", 0.8034, 0.2821, 0.2151], ["O", 0.3694, 0.4495, 0.5291], ["Nb", 0.6721, 0.5495, 0.6013], ["Sr", 0.0078, 0.9366, 0.4507], ["O", 0.3725, 0.4632, 0.3219], ["Nb", 0.726, 0.4317, 0.2898], ["O", 0.075, 0.4101, 0.8463], ["Nb", 0.7922, 0.6036, 0.9928], ["O", 0.5237, 0.73, 0.8554], ["O", 0.2863, 0.7074, 0.9624], ["O", 0.0979, 0.9497, 0.649], ["Nb", 0.8978, 0.2239, 0.3257], ["O", 0.0894, 0.4792, 0.1851], ["O", 0.8287, 0.9836, 0.8532], ["Nb", 0.8424, 0.6983, 0.2808], ["N", 0.9628, 0.3178, 0.6239], ["O", 0.793, 0.0201, 0.08], ["O", 0.5479, 0.9826, 0.7487], ["O", 0.371, 0.994, 0.5998], ["O", 0.6046, 0.3472, 0.2986], ["O", 0.6256, 0.1472, 0.1966], ["Sr", 0.2407, 0.5675, 0.0968], ["O", 0.08, 0.7423, 0.5164], ["O", 0.4205, 0.9786, 0.3353], ["O", 0.9867, 0.9504, 0.0678], ["Nb", 0.5176, 0.2554, 0.1857], ["Nb", 0.3902, 0.3261, 0.4329], ["Nb", 0.2903, 0.5656, 0.3927], ["N", 0.9745, 0.6243, 0.3269], ["N", 0.0526, 0.1364, 0.4815], ["O", 0.8855, 0.1837, 0.991], ["O", 0.7791, 0.7411, 0.9194], ["O", 0.9416, 0.1073, 0.7041], ["O", 0.8844, 0.9144, 0.6048], ["Sr", 0.6568, 0.8861, 0.8732]]}, "structure_after_r2scan": {"lattice_angstrom": [[12.616, 0.104, -0.084], [0.104, 12.409, -0.192], [-0.084, -0.192, 12.259]], "sites_fractional": [["O", 0.2793, 0.3267, 0.9312], ["O", 0.788, 0.4417, 0.6561], ["O", 0.8754, 0.4192, 0.3523], ["O", 0.5811, 0.4266, 0.8672], ["O", 0.9667, 0.5048, 0.5147], ["O", 0.6372, 0.5898, 0.98], ["Nb", 0.0397, 0.1935, 0.6376], ["Nb", 0.1458, 0.1986, 0.3847], ["Nb", 0.3325, 0.1814, 0.9608], ["Nb", 0.4033, 0.9937, 0.7468], ["Nb", 0.1992, 0.3652, 0.8044], ["Nb", 0.1444, 0.7737, 0.2246], ["Nb", 0.7577, 0.1799, 0.1054], ["N", 0.2607, 0.2637, 0.452], ["O", 0.1555, 0.2345, 0.7386], ["O", 0.7441, 0.8114, 0.7228], ["Nb", 0.9619, 0.6624, 0.4942], ["N", 0.4108, 0.5589, 0.8108], ["O", 0.8792, 0.6655, 0.6345], ["Nb", 0.8636, 0.3954, 0.5306], ["O", 0.1986, 0.0977, 0.2784], ["O", 0.0407, 0.0083, 0.8744], ["Sr", 0.2507, 0.8217, 0.5725], ["Nb", 0.9778, 0.9509, 0.7302], ["O", 0.1533, 0.4844, 0.4012], ["O", 0.715, 0.4658, 0.4717], ["N", 0.037, 0.2941, 0.3227], ["O", 0.7931, 0.8441, 0.2284], ["O", 0.0018, 0.8517, 0.2654], ["O", 0.6743, 0.691, 0.5443], ["Sr", 0.1737, 0.8919, 0.9773], ["Nb", 0.8958, 0.9465, 0.1972], ["O", 0.8304, 0.2524, 0.4626], ["Nb", 0.276, 0.9647, 0.2929], ["O", 0.1954, 0.8842, 0.3862], ["O", 0.7034, 0.4775, 0.1514], ["N", 0.2324, 0.6516, 0.2675], ["O", 0.374, 0.1323, 0.8225], ["Nb", 0.3735, 0.5468, 0.6467], ["O", 0.2381, 0.0904, 0.004], ["O", 0.3309, 0.6338, 0.5055], ["N", 0.9037, 0.072, 0.2912], ["O", 0.9658, 0.8062, 0.7965], ["Nb", 0.6397, 0.4086, 0.0075], ["O", 0.7906, 0.4483, 0.969], ["O", 0.445, 0.1801, 0.059], ["O", 0.4902, 0.2314, 0.491], ["Nb", 0.5589, 0.5771, 0.8242], ["N", 0.5326, 0.5458, 0.6474], ["O", 0.6726, 0.922, 0.5108], ["Nb", 0.8516, 0.7116, 0.7835], ["O", 0.517, 0.3909, 0.0987], ["O", 0.4214, 0.2452, 0.2756], ["Sr", 0.8993, 0.3965, 0.82], ["N", 0.2427, 0.8743, 0.1703], ["O", 0.74, 0.603, 0.3125], ["O", 0.7055, 0.6048, 0.7561], ["N", 0.3364, 0.8798, 0.8192], ["N", 0.8551, 0.7681, 0.4397], ["O", 0.2583, 0.4524, 0.7052], ["Nb", 0.3629, 0.7251, 0.8401], ["N", 0.6723, 0.2583, 0.0112], ["O", 0.3023, 0.6867, 0.6985], ["O", 0.8964, 0.592, 0.8728], ["O", 0.0962, 0.7274, 0.0919], ["O", 0.8503, 0.6488, 0.1246], ["Nb", 0.028, 0.4662, 0.314], ["Nb", 0.9184, 0.0393, 0.9615], ["Nb", 0.7594, 0.8234, 0.563], ["Sr", 0.5196, 0.0396, 0.4811], ["N", 0.8029, 0.2828, 0.2166], ["O", 0.3823, 0.4334, 0.5385], ["Nb", 0.6745, 0.5557, 0.6038], ["Sr", 0.0087, 0.9353, 0.4542], ["O", 0.3732, 0.4548, 0.3239], ["Nb", 0.7262, 0.4346, 0.2907], ["O", 0.0912, 0.4379, 0.8677], ["Nb", 0.7887, 0.605, 0.9945], ["O", 0.5204, 0.73, 0.8628], ["O", 0.272, 0.7018, 0.949], ["O", 0.0979, 0.9413, 0.654], ["Nb", 0.8971, 0.2257, 0.3274], ["O", 0.0615, 0.4696, 0.1751], ["O", 0.8318, 0.9832, 0.8559], ["Nb", 0.8407, 0.7004, 0.2849], ["N", 0.9649, 0.3208, 0.628], ["O", 0.7966, 0.0194, 0.081], ["O", 0.5443, 0.9775, 0.7562], ["O", 0.3721, 0.9803, 0.6], ["O", 0.6078, 0.3509, 0.2963], ["O", 0.631, 0.1468, 0.1929], ["Sr", 0.174, 0.5583, 0.0442], ["O", 0.0777, 0.7409, 0.5183], ["O", 0.4128, 0.9704, 0.3351], ["O", 0.989, 0.9518, 0.0722], ["Nb", 0.5259, 0.258, 0.1774], ["Nb", 0.3954, 0.3188, 0.4276], ["Nb", 0.2816, 0.559, 0.3767], ["N", 0.9691, 0.6211, 0.3302], ["N", 0.0663, 0.1317, 0.4945], ["O", 0.8879, 0.1834, 0.9976], ["O", 0.7763, 0.7439, 0.925], ["O", 0.9459, 0.1072, 0.7095], ["O", 0.8846, 0.9159, 0.6102], ["Sr", 0.6573, 0.8914, 0.8837]]}, "run_times": ["r²SCAN and HSE06 on the channel's crystal in our DFT code (4 atoms): 11 s on 16 vCPUs (Intel Xeon).", "melt, quench and vibrations of the glass with PET-MAD, 6 runs (105 atoms): 2,121 to 2,283 s each on 4 vCPUs (AMD EPYC).", "r²SCAN relaxation of the glass in our DFT code, 6 runs (105 atoms): 254 to 890 s each on 16 vCPUs (AMD EPYC).", "levels of the glass in our DFT code, once with HSE06 and twice with dielectric-dependent PBE0, 6 runs (105 atoms): 265 to 1,353 s each on 16 vCPUs (AMD EPYC, Intel Xeon).", "melt and quench of the insulator on the channel with PET-MAD, 10 runs (281 atoms): 829 to 3,522 s each on 16 vCPUs (AMD EPYC, Intel Xeon).", "r²SCAN relaxation of the stack in our DFT code, 10 runs (371 atoms): 486 to 1,485 s each on 16 vCPUs (AMD EPYC, Intel Xeon)."]}